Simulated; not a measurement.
{"formula": "Sr4Hf3SnO12", "space_group": "P-1", "property": "point defect", "of": {"defect": "Sb on Sn's site"}, "method": {"name": "r²SCAN supercell at one k-point, searched from several starting structures in PBEsol, relaxed in VASP, given its energies by single points in our DFT code, corrected for its size, and set against HSE06's band edges", "program": "VASP 6.6.1 for the supercells' structures, with our DFT code for their energies, our DFT code for the band edges and the permittivity, and pydefect 0.10.1 for the correction", "known_error": "Twenty donors' levels were 0.15 eV from measured ones on average, but the seven deeper than 0.1 eV were 0.4 off and the worst 1.4; formation energies were 0.5 eV off for Schottky and Frenkel pairs, nearly all in halides, and a like calculation of neutral oxygen vacancies was 0.8 eV off. All those tests but the oxygen vacancies' had VASP's energies for the supercells, and not our DFT code's. The cells weren't relaxed again in our DFT code, which would usually change the energies only slightly. A capture's relaxation and emission peak are more sensitive to that."}, "notes": ["Charges from +1 to −1 were calculated, in a supercell of 80 atoms whose images lie 11.5 Å apart. There, at one mean-value k-point, away from Γ, VASP relaxed ten defect structures with PBEsol, and then, with r²SCAN, the best at each charge that the defect held. A relaxation stops, often at its first step in the second functional, once it is predicted to gain under 4 meV more in the first or 8 meV in the second, and that gain is counted. One that runs out of steps may have up to 50 meV left. The size correction (after Kumagai and Oba) uses a static permittivity of 23 to 28 by axis.", "The remaining notes are on the crystal's structure and ground state.", "The gap in r²SCAN is typically 20 to 30% too narrow, by our tests."], "caution": "Some of these results are doubtful; see the notes after them.", "structure": {"cell": {"a": 5.757, "b": 5.779, "c": 8.146, "alpha": 90.03, "beta": 90.02, "gamma": 90.03}, "sites": [["Sr", "2i", 0.0061, 0.5249, 0.2511], ["Sr", "2i", 0.4955, 0.0256, 0.2514], ["Hf", "1a", 0, 0, 0], ["Hf", "1b", 0, 0, 0.5], ["Hf", "1e", 0.5, 0.5, 0], ["Sn", "1h", 0.5, 0.5, 0.5], ["O", "2i", 0.0668, 0.0145, 0.7498], ["O", "2i", 0.215, 0.285, 0.035], ["O", "2i", 0.2227, 0.2787, 0.4638], ["O", "2i", 0.2792, 0.7775, 0.4647], ["O", "2i", 0.2851, 0.7848, 0.0346], ["O", "2i", 0.4323, 0.5134, 0.749]], "relaxed_in": "r²SCAN", "starting_structure": "a guess, made by putting other elements into another crystal's structure, and relaxing or resizing it with learned potentials"}, "values": {"host_band_gap_eV": 5.93, "stable_charges": [1, -1], "transition_levels": [{"charges": "+1/-1", "above_valence_band_eV": 4.36, "below_conduction_band_eV": 1.57}], "formation_energy_with_fermi_level_at_valence_band_top_eV": {"+1": -3.16, "0": 1.55, "-1": 5.56}, "formation_energy_with_fermi_level_in_mid_gap_eV": -0.2, "growth_for_these_energies": {"favours_the_defect": "most", "chemical_potentials_from_elements_at_0_K_eV": {"Sb": -0.06, "Sn": -0.97}, "in_equilibrium_with": ["solid SrHfO₃ from the Materials Project", "solid Sr₂Sb₂O₅ (structure by analogy)", "solid Sr₂Sb₂O₇ from the Materials Project"]}, "capture_of_a_carrier": {"charge_before": -1, "captures": "hole", "zero_phonon_line_eV": 4.0, "relaxation_energy_eV": null, "mean_phonon_energy_meV": null, "huang_rhys_factor": null, "classical_barrier_to_nonradiative_capture_eV": null, "emission_peak_if_radiative_eV": null, "emission_width_at_300_K_eV": null}}, "ground_state": {"method": "r²SCAN", "program": "our DFT code", "energy_above_hull_meV_per_atom": 0, "magnetic_order": "none"}, "notes_on_the_results": {"notes": ["Aligned by the mean electrostatic potential, HSE06's valence-band top lies 0.75 eV below r²SCAN's, and its conduction-band bottom 0.25 eV above r²SCAN's, whose gap is 4.93 eV with the supercell's settings. These values leave out spin–orbit coupling, which hardly changes the ground state's gap. Unless it is said below, a deep level stays put while those edges move, so its depth changes by that edge's shift.", "The formation energies and levels are from single points in our DFT code with r²SCAN, at the same k-point, on the structures that VASP relaxed: the perfect cell's and the defect's at charges of +1, 0 and −1. The elements' energies are our DFT code's too, as the chemical potentials are. The structures, the spins, the orbitals that decide which states count and the relaxation that follows a capture are VASP's. So are r²SCAN's own gap and band edges above, and the energy by which the perfect crystal traps a carrier, which therefore compares only roughly with the energies here.", "The level (+1/−1) takes more than one electron at once (negative U), and there the charge 0 lies 0.36 eV higher.", "At a charge of +1, it has 6 O at 2.00 Å, where Sn had 6 O at 2.07 Å. At a charge of −1, it has 6 O at 2.19 to 2.25 Å, where Sn had 6 O at 2.07 Å.", "At a charge of −1 the defect can capture a hole from the valence-band top, which frees 4.00 eV. The energy that the atoms then give to phonons is too sensitive to the small forces that were left on the initial structure, so it isn't given, and nor is what follows from it. Any error in HSE06's gap passes into these energies. This capture is at the level (0/−1), 4.00 eV above the valence-band top and 1.92 eV below the conduction-band bottom. That isn't among the levels above, since the state at a charge of 0 misses being stable by 0.36 eV where it comes nearest. In that state, with one unpaired electron, it has 6 O at 2.12 Å, where Sn had 6 O at 2.07 Å. The hole is taken from its band's edge, though by this method it first traps itself in this crystal, by 0.52 eV, which would lower the zero-phonon line by as much.", "O₂ is taken as no richer than at 1000 K and 1 bar, and all else is at 0 K. With the Fermi level less than 3.16 eV above the valence-band top, or less than 0.37 eV below the conduction-band bottom, its energy is below zero, so it would form until it had pushed the Fermi level back.", "Only the nearest neighbours are listed, so longer bonds may be left out. HSE06 often makes so wide a gap too narrow, by a few tenths of an eV or, in the widest, by over 2 eV, so levels may lie further from one edge or both than is given, and one just inside the true gap may be missed. The edges' error also passes into the formation energies of charged states, and of those with a shallow or localised carrier."]}, "run_times": {"this_property": ["Our DFT code, r²SCAN single point (20 atoms, 36 k-points): 15 s on 4 vCPUs (Intel Xeon).", "Our DFT code, HSE06 single point with band energies (20 atoms, 24 k-points, bands at 2 k-points): 1.9 min on 16 vCPUs (AMD EPYC).", "Our DFT code, r²SCAN single point with band energies (20 atoms, 64 k-points, bands at 4 k-points): 11 s on 16 vCPUs (AMD EPYC).", "Our DFT code, r²SCAN DFPT Γ-point phonons, permittivity and Born charges with their ground state (20 atoms, 36 k-points, further k-points of its own for the field's response): 65 s on 16 vCPUs (AMD EPYC).", "pydefect, finite-size charge corrections, 10 runs: 2 to 3 s each on 4 vCPUs (AMD EPYC), summing to 21 s.", "Our DFT code, r²SCAN single point, 4 runs (80 atoms, 1 k-point): from 23 s (charged cell) to 79 s on 4 vCPUs (Intel Xeon), summing to 2.9 min.", "Its runs, timed or not, include those on the perfect crystal, and any on an element, but not those behind its hull of competing phases."]}}